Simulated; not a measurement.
{"property": "energy of a planar fault", "host": "ZnS", "host_structure": "zinc-blende", "fault": "coherent twin boundary on (1 1 1)", "condition": "+3% of normal strain", "series": ["The coherent twin boundary on (1 1 1) in zinc-blende ZnS, by normal strain"], "definition": "The energy is the excess over the perfect crystal, for each unit of the fault's area. The twin is a rotated one, which keeps the crystal's polarity. The strain lies along the normal, with the plane's lattice held. Every functional's energy is at r²SCAN's constant normal stress, and counts the work done against that, which is most of the strain's effect, so their agreement on it says little.", "method": "r²SCAN, with plane waves and PAW, in a periodic cell of 44 atoms with no vacuum, and two boundaries in its 71 Å. The stacking defines the structure, so none was searched for. The atoms and the cell relaxed along the normal, keeping the threefold symmetry. The plane waves faded out smoothly about a cutoff of 360 eV, with Gaussian smearing of 0.01 eV, and energies are taken to zero width. It was relaxed on 7×7×1 k-points, and its energy is on 12×12×1. The DFT code's search for lower electronic states ran on each final structure, and included magnetic ones. HSE06, PBEsol and LDA repeated it as single points on r²SCAN's structures, at 300, 300 and 300 eV. The structures were scaled by 0.994 for PBEsol and 0.983 for LDA, which brings the pure host to that functional's own volume. HSE06 took the coarser mesh, and its energies add r²SCAN's change from that to the finer one. TASK gave band edges alone. There is no spin–orbit coupling, and no vibration or temperature. Neighbours are listed out to 2.85 Å, or to 1.22 times the nearest one's distance if that is more.", "known_errors": "Against measured intrinsic, I2 and single Shockley faults in 20 semiconductors, the median error was 10% (6 mJ/m²) in r²SCAN, 11% in HSE06, 18% in PBEsol and 29% in LDA. r²SCAN missed by a factor of 1.7 to 4.6 in ZnO, where it was low, and in GaN, InN, BeO, ZnS and ZnSe, where it was high. Other stackings' energies weren't checked. Cells half as long again moved 14 faults' energies by 1.2 mJ/m² (0.5%) on average, and at most by 9 (2.5%). The effect of strain or of carriers hasn't been checked against measurements.", "fault_energy_mJ_per_m2": {"r2SCAN": 2.9, "HSE06": 0.8, "PBEsol": 3.2, "LDA": 4.3}, "agreement": "A method is within 2 of zero, so the sign is unsure. They span 3.5, or 125% of their mean size.", "band_edges": {"about": "These are one-electron levels of the repeated cell, with no exciton. Each shift is from the perfect crystal's edge, aligned by the atoms' potentials midway between faults, and a narrowing over the gap means that the bands overlap. r²SCAN looked for the edges at the crystal's valleys and along lines of the plane's zone, and the other functionals took its best k-points, which are in the cell's first two reciprocal vectors. A share is a level's within 4 Å of a fault's middle, where 18% of the atoms lie. A level that the fault binds weakly or repels depends on the faults' spacing, and on the field that their steps of potential leave between them. A shift away from the gap comes from the repetition, and a lone fault has none. Against 12 measured falls of an exciton's energy at stacking faults, HSE06's narrowing had a median error of 23% (0.03 eV). It was within 15% for six of seven faults in 4H-SiC and 78% too large for the (4,1) fault, and 31 to 52% too small in GaN, ZnO and GaAs. Other boundaries' levels weren't checked. Cells half as long again moved five narrowings by 0.02 eV (14%) on average, and more than doubled 3C-SiC's, which is polar.", "HSE06": {"perfect_gap_eV": 3.163, "narrowing_eV": -0.003, "last_filled_level": {"shift_eV": 0.002, "share_near_a_fault": 0.21, "k_in_the_plane": [0.0, 0.0]}, "first_empty_level": {"shift_eV": 0.005, "share_near_a_fault": 0.17, "k_in_the_plane": [0.0, 0.0]}}, "r2SCAN": {"perfect_gap_eV": 2.502, "narrowing_eV": -0.004, "last_filled_level": {"shift_eV": 0.002, "share_near_a_fault": 0.2, "k_in_the_plane": [0.0, 0.0]}, "first_empty_level": {"shift_eV": 0.006, "share_near_a_fault": 0.17, "k_in_the_plane": [0.0, 0.0]}}, "TASK": {"perfect_gap_eV": 3.682, "narrowing_eV": -0.005, "last_filled_level": {"shift_eV": 0.002, "share_near_a_fault": 0.2, "k_in_the_plane": [0.0, 0.0]}, "first_empty_level": {"shift_eV": 0.007, "share_near_a_fault": 0.16, "k_in_the_plane": [0.0, 0.0]}}, "agreement_on_the_narrowing": "Every method is within 0.01 of zero."}, "rise_in_an_electron's_potential_energy_across_the_fault_towards_the_cation_face_eV": {"r2SCAN": 0.008, "HSE06": 0.012, "PBEsol": 0.005, "LDA": 0.001}, "at_the_fault_r2SCAN": {"energy_for_each_cell_of_the_plane_meV": 2.3, "area_of_that_cell_ang2": 12.58, "on_the_coarser_mesh_mJ_per_m2": 2.8, "expansion_along_the_normal_ang": 0.006, "layers_by_cubic_or_hexagonal_stacking": "ccccchcccccccccchccccc", "nearest_inequivalent_atoms": [{"element": "S", "height_ang": -5.23, "stacking": "cubic", "neighbours_ang": "3 Zn at 2.352, 1 Zn at 2.375", "bader_charge_e": -0.97}, {"element": "Zn", "height_ang": -4.4, "stacking": "cubic", "neighbours_ang": "3 S at 2.352, 1 S at 2.375", "bader_charge_e": 0.97}, {"element": "S", "height_ang": -2.02, "stacking": "cubic", "neighbours_ang": "3 Zn at 2.353, 1 Zn at 2.375", "bader_charge_e": -0.98}, {"element": "Zn", "height_ang": -1.19, "stacking": "hexagonal", "neighbours_ang": "3 S at 2.353, 1 S at 2.379", "bader_charge_e": 0.97}, {"element": "S", "height_ang": 1.19, "stacking": "hexagonal", "neighbours_ang": "3 Zn at 2.352, 1 Zn at 2.379", "bader_charge_e": -0.97}, {"element": "Zn", "height_ang": 2.02, "stacking": "cubic", "neighbours_ang": "3 S at 2.352, 1 S at 2.375", "bader_charge_e": 0.98}, {"element": "S", "height_ang": 4.39, "stacking": "cubic", "neighbours_ang": "3 Zn at 2.352, 1 Zn at 2.375", "bader_charge_e": -0.97}, {"element": "Zn", "height_ang": 5.22, "stacking": "cubic", "neighbours_ang": "3 S at 2.352, 1 S at 2.375", "bader_charge_e": 0.97}]}, "perfect_crystal_r2SCAN": {"space_group": "F-43m (216)", "unstrained_cell_to_which_the_indices_refer": {"a_ang": 5.39, "b_ang": 5.39, "c_ang": 5.39, "alpha": 90.0, "beta": 90.0, "gamma": 90.0}, "bulk_modulus_at_fixed_shape_and_sites_GPa": 79, "unstrained_gap_eV": 2.71, "stress_xx_yy_zz_GPa_tension_positive": [1.2, 1.2, 4.1], "atoms": [{"element": "S", "neighbours_ang": "3 Zn at 2.352, 1 Zn at 2.375", "bader_charge_e": -0.97}, {"element": "Zn", "neighbours_ang": "3 S at 2.352, 1 S at 2.375", "bader_charge_e": 0.97}]}, "structure_r2SCAN": {"space_group": "P6_3mc (186)", "cell_ang": [[3.812, 0.0, 0.0], [1.906, 3.301, 0.0], [0.0, 0.0, 70.532]], "atoms_ang": ["Zn 0.000 0.000 -0.006", "S 0.000 0.000 2.369", "Zn 3.812 2.201 3.199", "S 3.812 2.201 5.574", "Zn 1.906 1.100 6.405", "S 1.906 1.100 8.780", "Zn 0.000 0.000 9.610", "S 0.000 0.000 11.985", "Zn 3.812 2.201 12.815", "S 3.812 2.201 15.190", "Zn 1.906 1.100 16.024", "S 1.906 1.100 18.402", "Zn 3.812 2.201 19.233", "S 3.812 2.201 21.608", "Zn 0.000 0.000 22.438", "S 0.000 0.000 24.813", "Zn 1.906 1.100 25.643", "S 1.906 1.100 28.018", "Zn 3.812 2.201 28.849", "S 3.812 2.201 31.224", "Zn 0.000 0.000 32.054", "S 0.000 0.000 34.429", "Zn 1.906 1.100 35.260", "S 1.906 1.100 37.635", "Zn 3.812 2.201 38.465", "S 3.812 2.201 40.840", "Zn 0.000 0.000 41.671", "S 0.000 0.000 44.046", "Zn 1.906 1.100 44.876", "S 1.906 1.100 47.251", "Zn 3.812 2.201 48.081", "S 3.812 2.201 50.456", "Zn 0.000 0.000 51.290", "S 0.000 0.000 53.668", "Zn 3.812 2.201 54.499", "S 3.812 2.201 56.874", "Zn 1.906 1.100 57.704", "S 1.906 1.100 60.079", "Zn 0.000 0.000 60.909", "S 0.000 0.000 63.285", "Zn 3.812 2.201 64.115", "S 3.812 2.201 66.490", "Zn 1.906 1.100 67.320", "S 1.906 1.100 69.696"]}, "run_times": ["r²SCAN relaxation of the perfect crystal, in the DFT code (2 atoms): 7 s on 8 vCPUs (AMD EPYC).", "r²SCAN relaxation of a fault, with single points of it and of the perfect crystal, in the DFT code (44 atoms): 168 s on 16 vCPUs (AMD EPYC).", "HSE06 single points on r²SCAN's structures, in the DFT code (44 atoms): 784 s on 16 vCPUs (Intel Xeon 6975P-C).", "PBEsol search for the perfect crystal's volume, in the DFT code (2 atoms): 4 s on 8 vCPUs (AMD EPYC).", "PBEsol single points on r²SCAN's structures, in the DFT code (44 atoms): 113 s on 16 vCPUs (Intel Xeon).", "LDA search for the perfect crystal's volume, in the DFT code (2 atoms): 4 s on 8 vCPUs (AMD EPYC).", "LDA single points on r²SCAN's structures, in the DFT code (44 atoms): 95 s on 16 vCPUs (Intel Xeon 6975P-C).", "TASK single points on r²SCAN's structures, in the DFT code (44 atoms): 323 s on 16 vCPUs (Intel Xeon 6975P-C)."]}